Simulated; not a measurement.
{"formula": "Cs2HgOH", "space_group": "P2_1/m", "property": "Bader charges", "method": {"name": "r²SCAN+rVV10, with Bader's analysis of the density", "program": "our DFT code", "known_error": "In our tests on over 100 crystals, our DFT code's and VASP's mean charges of an element differed by 0.01 e in the median, and by about 0.3 e at most, in perchlorates, where our DFT code's match a calculation with all the electrons."}, "notes": ["Sites are numbered by element in the order of the structure's list, and are given only where an element's atoms differ by 0.05 e or more.", "A Bader charge is not an oxidation state: in a salt it's usually smaller, and in an alloy it also counts how the atoms share the space.", "Our own script averages the atoms' charges, and gives any maximum of the density on a bond between two like atoms of a non-metal or metalloid to those atoms.", "Electrons between the atoms, as in an electride, count as an atom's unless the density has a maximum there.", "The values leave out spin–orbit coupling."], "values": {"mean_charges_e": {"Cs": 0.72, "Hg": -0.58, "O": -1.34, "H": 0.47}, "charges_of_unlike_sites_e": {"Cs1": 0.69, "Cs2": 0.76}, "mean_basin_volumes_Å3": {"Cs": 41.6, "Hg": 54.1, "O": 19.0, "H": 4.3}}, "structure": {"cell": {"a": 7.643, "b": 4.191, "c": 10.645, "beta": 109.69}, "sites": [["Cs", "2e", 0.1815, 0.25, 0.3641], ["Cs", "2e", 0.2152, 0.25, 0.9706], ["Hg", "2e", 0.6508, 0.25, 0.3048], ["O", "2e", 0.8275, 0.25, 0.8407], ["H", "2e", 0.6932, 0.25, 0.7992]], "relaxed_in": "r²SCAN+rVV10", "starting_structure": "a calculated one from the Alexandria database"}, "ground_state": {"method": "r²SCAN+rVV10", "program": "our DFT code", "energy_above_hull_meV_per_atom": 84, "magnetic_order": "none"}, "run_times": {"this_property": ["Our DFT code, r²SCAN+rVV10 single point with Bader charges (10 atoms, 280 k-points): 26 s on 16 vCPUs (Intel Xeon)."]}}